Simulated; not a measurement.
{"formula": "AgGaSe2", "space_group": "I-42d", "property": "an insulator's onset of absorption, refractive index and limiting solar efficiency", "method": {"name": "an absorption spectrum, starting from the crystal as relaxed in r²SCAN", "program": "dft", "settings": {"gap": "G0W0", "wavelength": 589, "thickness": 500}, "run_in": "r²SCAN", "by_quantity": ["optical gap: r²SCAN with independent particles and G₀W₀'s gap, where absorption reaches 1 per μm", "band gap: G₀W₀ from r²SCAN", "birefringence: r²SCAN with independent particles and G₀W₀'s gap, at long wavelengths; in size", "electronic permittivity: r²SCAN with independent particles and G₀W₀'s gap; a mean over directions", "refractive index: r²SCAN with independent particles and G₀W₀'s gap, at long wavelengths; a mean over directions"], "in_general": "Direct transitions are summed as independent particles, usually on r²SCAN's bands, and all are moved by one shift, to the chosen method's least direct gap. Excitons, local fields, phonons and spin–orbit coupling are left out. G₀W₀'s gap includes the DFT code's correction for its incomplete basis. Abbe numbers are typically a quarter too high, and absorption near the edge is often only half the measured. The DFT code gives the shifted dielectric function and the gap's transitions, from few k-points, since it interpolates by k·p theory. Our own scripts work out the absorption, indices, Kane energy and a film's limiting efficiency under NREL's ASTM G173 spectrum.", "caveats": ["A shift to G₀W₀'s gap, with no excitons to draw the absorption back down, tends to make the index and its dispersion too low, most where the gap is wide."]}, "notes": ["A shift to G₀W₀'s gap, with no excitons to draw the absorption back down, tends to make the index and its dispersion too low, most where the gap is wide. Our tests of the index and the Abbe number were with HSE06's gap."], "caution": "Some of these results are doubtful; see the notes after them.", "values": {"photon_energy_at_which_absorption_reaches_1_per_μm_in_eV": 1.76, "height_of_the_onset_of_absorption_above_the_band_gap_in_eV": 0.1, "Kane_energy_of_the_transition_across_the_least_direct_gap_in_eV": 2.69, "spread_of_the_onset_of_absorption_between_polarisations_in_eV": 0.26, "absorption_coefficient_at_589_nm_in_per_μm": 4.01, "limiting_solar_efficiency_of_a_film_500_nm_thick_in_%": 25.7, "refractive_index_at_589_nm": 2.93, "refractive_index_at_589_nm_if_that_lies_below_the_direct_gap": null, "long-wave_refractive_index_by_independent_particles": 2.62, "electronic_permittivity_by_independent_particles": 6.86, "birefringence_at_589_nm": 0.143, "birefringence_at_589_nm_if_that_lies_below_the_direct_gap": null, "long-wave_birefringence_by_independent_particles": 0.039, "Abbe_number": null, "band_gap_by_G₀W₀_to_which_the_spectrum_is_moved_in_eV": 1.66}, "structure": {"cell": {"a": 6.016, "c": 10.995}, "sites": [["Ag", "4a", 0, 0, 0], ["Ga", "4b", 0, 0, 0.5], ["Se", "8d", 0.2823, 0.25, 0.125]], "relaxed_in": "r²SCAN", "starting_structure": "a measured one from the Crystallography Open Database"}, "notes_on_the_results": {"notes": ["Optical spectrum by independent particles, in the DFT code with r²SCAN, without excitons, local fields, phonons or spin–orbit coupling. Every transition is moved up by 0.82 eV, which makes the least direct gap the same as in G₀W₀ from r²SCAN, 1.66 eV. That is also its band gap.", "The transition across r²SCAN's least direct gap, at Γ, is allowed: its Kane energy 2|p|²/m is 2.69 eV, as a mean over polarisations (0.00 across c and 8.1 along c).", "Averaged over polarisations, absorption reaches 1 per μm (10⁴ cm⁻¹) at 1.76 eV, which is 0.10 eV above the band gap of 1.66 eV, and 10 per μm at 2.89 eV. At 589 nm (2.10 eV) it is 4.0 per μm.", "Some polarisation reaches 1 per μm at 1.68 eV, and at 1.94 eV all of them do, a spread of 0.26 eV. By axis, it is first reached at 1.94 eV across c and 1.68 eV along c.", "Up to 9 eV, the mean ε₂ has peaks of 6.5 at 3.6 eV, 6.5 at 4.3 eV, 9.2 at 5.9 eV and 8.3 at 7.5 eV.", "With the ions held, the mean permittivity is 6.86 in the static limit, for a long-wave index of 2.62 and a birefringence of 0.039. At 589 nm the mean refractive index is 2.93 (2.98 across c and 2.84 along c), with a birefringence of 0.143. That photon's energy lies above the direct gap, so the index there is the real part of a complex one, and can change fast with the wavelength. The mean index rises by 0.0506 from 656 to 486 nm, for an Abbe number of 38.2, which doesn't count, since the crystal absorbs at or near those wavelengths.", "Sunlight (AM1.5G) offers 23.6 mA/cm² above the band gap of 1.66 eV, of which a film 500 nm thick on a mirror, with no reflection at its front, absorbs 20.5. With only the radiative loss of a perfect absorber with that gap, the film's efficiency would be 25.7%.", "The compact d levels of Ag converge very slowly with the basis in GW, so where they form a band edge, the gap rests on the DFT code's correction for that basis, and may be off by a few tenths of an eV."], "on_the_method": {"caveats": ["The compact d levels of Ag converge very slowly with the basis in GW, so where they form a band edge, the gap rests on the DFT code's correction for that basis, and may be off by a few tenths of an eV."]}}, "run_times": {"this_calculation": ["G₀W₀@r²SCAN quasiparticle energies with their ground state (8 atoms, 32 k-points, 516 bands, 100 eV screening cutoff): 5.0 min on 4 vCPUs (Intel Xeon).", "G₀W₀@r²SCAN quasiparticle energies with their ground state (8 atoms, 4×4×4 k-mesh, 516 bands, 100 eV screening cutoff): 12 min on 16 vCPUs (Intel Xeon).", "G₀W₀@r²SCAN quasiparticle energies without the basis correction, with their ground state (8 atoms, 4×4×4 k-mesh, 516 bands, 100 eV screening cutoff): 4.9 min on 4 vCPUs (Intel Xeon).", "G₀W₀@r²SCAN quasiparticle energies with the basis correction, with their ground state (8 atoms, 4×4×4 k-mesh, 332 bands, 100 eV screening cutoff): 4.4 min on 4 vCPUs (Intel Xeon).", "r²SCAN single point with band energies (8 atoms, 5×5×5 k-mesh, bands at 10 k-points): 19 s on 4 vCPUs (Intel Xeon).", "r²SCAN single point with independent-particle optics (8 atoms, 200 k-points, 37 empty bands, k·p interpolation between the k-points): 7.4 min on 4 vCPUs (Intel Xeon).", "r²SCAN single point with independent-particle optics (8 atoms, 200 k-points, 1 k-point for the optics, 13 empty bands): 26 s on 4 vCPUs (Intel Xeon).", "Together these used 4.7 vCPU-hours."]}}